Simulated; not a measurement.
{"formula": "ScZrFeNi", "space_group": "F-43m", "property": "plasma frequency and Fermi velocity", "method": {"name": "r²SCAN", "program": "The DFT code and BoltzTraP2 26.3.1", "known_error": "In our tests on 28 metals, its plasma frequencies missed the measured ones by 13% in the median and were mostly too high, most of all in the magnets Fe and FeSn, at 1.7 and 2.6 times the measured."}, "notes": ["BoltzTraP2 interpolated the bands from 120 irreducible k-points. The sums over the Fermi surface are at 300 K, without spin–orbit coupling. The plasma frequency is Drude's, unscreened. All electrons are taken to have one mean free path λ, which isn't calculated. Correlations that make electrons heavier are left out.", "These are the figures of the magnetic order that is given, and can change much with that order.", "The remaining notes are on the crystal's structure and ground state.", "r²SCAN puts the magnetic metals Cr, Fe and Co too low in energy beside many of their compounds, so one that has been made can seem unstable, most of all where that element is among its competing phases.", "r²SCAN can give a metal moments that are too large, or that the real one lacks, and can choose the wrong order."], "structure": {"cell": {"a": 6.353}, "sites": [["Sc", "4a", 0, 0, 0], ["Zr", "4b", 0.5, 0.5, 0.5], ["Fe", "4c", 0.25, 0.25, 0.25], ["Ni", "4d", 0.75, 0.75, 0.75]], "relaxed_in": "r²SCAN", "starting_structure": "a calculated one from the Alexandria database"}, "values": {"plasma_frequency_eV": 4.17, "rms_fermi_velocity_1e5_m_per_s": 4.72, "resistivity_times_mean_free_path_1e-16_ohm_m2": 14.1, "spin_polarisation_of_current_percent": 74}, "ground_state": {"method": "r²SCAN", "program": "dft", "energy_above_hull_meV_per_atom": 128, "magnetic_order": "ferromagnetic"}, "notes_on_the_results": {"notes": ["The mean plasma frequency is 3.90 eV for the majority spin and 1.50 eV for the minority spin, which add in squares. In these sums the two spins have 0.33 and 0.15 states per eV and atom, with root-mean-square velocities of 5.28 and 3.06 × 10⁵ m/s. With one relaxation time, the current's spin polarisation is 74%, in favour of the majority spin."]}, "run_times": {"this_property": ["r²SCAN single point with band energies, 2 runs (4 atoms, 3,456 k-points, spin-polarised): 44 s (bands at 56 k-points) and 44 s (bands at 120 k-points) on 4 vCPUs (Intel Xeon).", "r²SCAN single point with band energies (4 atoms, 3,456 k-points, bands at 320 k-points, spin-polarised): 21 s on 16 vCPUs (Intel Xeon).", "BoltzTraP2, band interpolation and Boltzmann transport, 2 runs (4 atoms, 8 bands): 8 s (120 irreducible k-points) and 9 s (56 irreducible k-points) on 4 vCPUs (AMD EPYC).", "Together these used 13 vCPU-minutes."]}}